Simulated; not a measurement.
{"material": "amorphous Sn₄₆In₂₇Al₁₆Zn₁₁ oxide", "nominal_atomic_percent": {"Al": 5.98, "In": 10.09, "O": 62.62, "Sn": 17.2, "Zn": 4.11}, "how_its_cells_were_made": "The learned potential PET-MAD-S 1.6 cooled 6 melts of about 99 atoms (starting temperature 3400 to 3900 K) at 74 to 87 K/ps, with its pressure corrected to DFT's, to 45% of their starting temperature, and then to 300 K in a few ps. VASP, in r²SCAN+rVV10 without spin, then relaxed each glass's atoms and volume at 0 K. Springs kept the hot anions from pairing. So fast a quench leaves more disorder than a real glass has, and the composition may really crystallise or unmix.", "cell": "Number 2 of 6. One cell's values scatter about the glass's.", "atoms_in_the_cell": {"Al": 6, "In": 10, "O": 62, "Sn": 17, "Zn": 4}, "structure": {"method": "A learned potential's quench, last relaxed in r²SCAN+rVV10 by our DFT code.", "cubic_cell_side_angstrom": 10.709, "positions_angstrom": {"Al": [[7.95, 4.14, 2.99], [9.97, 7.71, 2.13], [0.28, 1.66, 9.72], [0.04, 3.95, 1.3], [8.68, 1.47, 4.42], [8.39, 6.7, 4.84]], "In": [[7.22, 8.93, 3.44], [10.39, 6.18, 9.83], [5.09, 2.31, 7.85], [8.15, 3.59, 9.53], [7.12, 0.35, 6.41], [5.61, 5.68, 8.41], [0.63, 6.71, 6.48], [7.22, 6.95, 0.25], [2.52, 8.68, 3.91], [2.39, 10.43, 6.87]], "O": [[9.86, 6.96, 7.98], [8.56, 7.36, 3.2], [4.94, 4.43, 4.43], [3.25, 7.61, 0.57], [1.67, 5.97, 8.26], [3.49, 3.63, 7.42], [4.13, 3.01, 9.9], [9.4, 4.08, 7.77], [0.87, 7.84, 10.07], [0.62, 6.58, 2.27], [6.21, 10.09, 2.11], [4.07, 4.9, 1.71], [10.14, 1.37, 3.47], [9.78, 5.7, 5.38], [9.0, 9.51, 8.68], [1.46, 4.91, 0.24], [3.16, 2.55, 4.73], [10.69, 2.28, 0.68], [5.96, 7.54, 4.46], [3.63, 9.72, 2.6], [6.57, 4.7, 2.09], [1.46, 0.05, 4.96], [3.43, 6.82, 3.28], [1.02, 3.03, 8.88], [7.56, 0.06, 4.31], [4.49, 6.0, 6.61], [6.12, 8.85, 10.36], [7.64, 2.39, 3.2], [1.73, 0.96, 2.3], [6.86, 2.42, 0.17], [0.61, 2.91, 5.63], [9.18, 7.42, 0.56], [3.86, 5.71, 9.57], [4.1, 0.47, 7.76], [8.49, 2.61, 5.78], [9.57, 4.38, 2.58], [5.75, 1.79, 5.87], [5.03, 2.05, 2.13], [7.57, 5.06, 4.43], [10.28, 9.41, 2.66], [7.42, 6.44, 6.43], [0.7, 0.7, 8.01], [6.6, 0.63, 8.55], [1.31, 3.8, 2.75], [4.55, 8.05, 8.29], [2.41, 9.36, 8.75], [9.4, 0.45, 5.99], [0.61, 8.93, 6.93], [9.28, 1.79, 8.99], [4.21, 10.57, 0.04], [3.55, 8.99, 5.71], [6.51, 9.11, 6.97], [0.73, 7.96, 4.59], [6.48, 4.97, 10.26], [9.54, 4.57, 10.68], [1.81, 5.53, 5.22], [8.79, 8.4, 5.57], [6.64, 3.88, 7.78], [0.38, 0.0, 10.47], [5.95, 7.38, 1.87], [7.23, 6.91, 8.9], [8.55, 0.35, 0.96]], "Sn": [[0.33, 9.43, 8.91], [5.32, 3.72, 0.68], [8.22, 7.99, 7.58], [5.08, 9.95, 9.0], [2.43, 6.02, 1.67], [4.75, 8.92, 1.18], [3.34, 4.43, 5.62], [2.77, 7.44, 9.28], [5.29, 5.93, 3.17], [10.44, 9.6, 5.17], [1.38, 2.06, 3.97], [5.05, 7.86, 6.24], [6.91, 1.18, 1.76], [10.52, 0.46, 1.67], [10.24, 2.23, 7.11], [8.07, 4.48, 6.34], [2.54, 4.21, 9.17]], "Zn": [[8.19, 0.25, 9.72], [5.06, 2.41, 4.17], [3.47, 0.8, 1.61], [0.27, 5.04, 3.94]]}}, "density": {"method": "The volume that VASP's r²SCAN+rVV10 gave after the learned potential's quench.", "known_error": "It was 4% from the measured density (root mean square) in 45 oxide glasses and dense films.", "g_per_cm3": 6.2}, "thermal_conductivity": {"method": "Calculated by the harmonic theory of Allen and Feldman, in r²SCAN+rVV10 without spin, by our plane-wave PAW DFT code. That relaxed the cell's atoms again at its volume, to 0.003 eV/Å, and found its force constants by perturbation theory, at 500 eV and Γ. They were interpolated to 4×4×4 wavevectors, with the long-ranged forces of the Born charges. A mode's diffusivity sums its couplings to the others by the heat flux, and we gave that sum's delta function a Gaussian's standard deviation of 1.1 meV, which is four spacings of the lower half of the modes. The modes have Bose–Einstein statistics, and the structure is frozen at every temperature. Anharmonicity, the long free paths of sound waves, any electrons' heat and a film's interfaces are left out.", "known_error": "It usually reads low, and it failed its check on films. For about 55 bulk oxide glasses at room temperature, it gave a median 0.8 of the measured value, and 0.65 to 1.1 for eight in ten. About a quarter of those were measured as diffusivities, which we multiplied by our own heat capacities. For 19 oxide and nitride films the median was 0.8 too, but that range was 0.5 to 1.6, and it predicted the changes between one laboratory's films no better than assuming none. In–Zn and In–Ga–Zn oxides read 0.45 to 0.75, and no oxide of Hf or Zr could be checked. Other temperatures are nearly unchecked, and the cold values can be much lower still, as Si₃N₄'s was at 100 K.", "at_300_k_w_per_m_k": 0.809, "along_x_y_and_z_at_300_k_w_per_m_k": [0.783, 0.804, 0.84], "by_temperature_w_per_m_k": {"100 K": 0.426, "150 K": 0.577, "200 K": 0.683, "250 K": 0.757, "300 K": 0.809, "400 K": 0.873, "500 K": 0.909, "600 K": 0.93}}, "dielectric_response": {"method": "Perturbation theory in r²SCAN+rVV10 by our DFT code, on a shifted 2×2×2 mesh, with the ions' part from the harmonic modes at Γ. One soft mode can dominate that part in a cell.", "known_error": "These weren't themselves checked against measurements. In 356 oxide cells both constants were a median 2% above those of a method in VASP, whose static constant erred by about 25% against measured oxides. That one was 1.6 to 1.8 times too high for five of nine films with much La or Zr, and only 0.4 to 0.6 of the four highest measured constants, those of Nb₂O₅, SrTa₂O₆, LaLuO₃ and a bismuth borate.", "electronic_dielectric_constant": 4.12, "static_dielectric_constant": 14.7, "mean_born_charges_e": {"Al": 2.92, "In": 3.29, "O": -2.07, "Sn": 4.06, "Zn": 2.27}}, "run_times": ["r²SCAN+rVV10 relaxation, perturbation theory with a field and Allen–Feldman sums in our DFT code (99 atoms): 678 s on 16 vCPUs (AMD EPYC)."]}